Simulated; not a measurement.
{"formula": "ZrNi5", "space_group": "F-43m", "property": "relaxed structure and ground state", "method": {"name": "rev-vdW-DF2", "program": "VASP 6.6.1", "in_general": "The crystal is relaxed with density functional theory in VASP, a plane-wave PAW code, using rev-vdW-DF2, a nonlocal van der Waals functional, with spin. DFT starts from a learned potential's guess (PET-MAD or PET-OMat) where that lies near the starting structure, and from the starting structure too where the guess goes far. A few collinear magnetic orders are tried wherever a moment survives, and the relaxation keeps the starting symmetry unless such an order lowers it. All this is at 0 K, for perfectly ordered crystals, without zero-point energy, spin–orbit coupling or a Hubbard U. VASP gives the energies, forces and stresses, and our own optimiser moves the atoms and the cell, with the stress corrected for the finite cutoff."}, "values": {"volume_Å3_per_atom": 12.31, "density_g_per_cm3": 8.65, "formation_energy_eV_per_atom": -0.348, "band_gap_eV": 0.0, "magnetic_order": "none"}, "structure": {"cell": {"a": 6.661}, "sites": [["Zr", "4a", 0, 0, 0], ["Ni", "4c", 0.25, 0.25, 0.25], ["Ni", "16e", 0.624, 0.624, 0.624]], "relaxed_in": "rev-vdW-DF2", "starting_structure": "a calculated one from the Materials Project", "before_relaxation": {"space_group": "F-43m", "cell": {"a": 6.648}, "sites": [["Zr", "4a", 0, 0, 0], ["Ni", "4c", 0.25, 0.25, 0.25], ["Ni", "16e", 0.6235, 0.6235, 0.6235]]}}, "notes_on_the_results": {"notes": ["Relaxed ZrNi₅: space group F-43m, 6 atoms in the primitive cell, 12.31 Å³ per atom, 8.65 g/cm³", "Neighbours: Zr has 16 Ni (12 at 2.76 and 4 at 2.88 Å). Ni1 has 12 Ni at 2.76 Å and 4 Zr at 2.88 Å. Ni2 has 9 Ni (3 at 2.34, 3 at 2.37 and 3 at 2.76 Å) and 3 Zr at 2.76 Å [icosahedron].", "Formation energy: −0.348 eV per atom, from hcp Zr (space group P6_3/mmc) and ferromagnetic fcc Ni (space group Fm-3m).", "Magnetism: no moments. No lower state came from starting with parallel or opposed spins. The first, coarse run had moments, which died in the relaxation.", "Band gap (rev-vdW-DF2): none, so it is a metal. The density of states at the Fermi level, averaged over about 0.1 eV, is 1.22 per eV per atom."]}, "run_times": {"this_calculation": ["VASP, rev-vdW-DF2 single point, 15 runs: from 29 s (6 atoms, 8×8×8 k-mesh, light settings) to 5.3 min (12 atoms, 256 k-points, spin-polarised, light settings) on 16 vCPUs, summing to 23 min.", "The learned potential PET-OMat, finite-difference Hessian to precondition DFT's relaxation, 2 runs (6 atoms): 9 to 11 s each on 4 vCPUs (Intel Xeon).", "VASP, rev-vdW-DF2 relaxation, 2 runs (6 atoms, 7×7×7 k-mesh, spin-polarised, 3 steps): 4.9 to 5.0 min each on 16 vCPUs (AMD EPYC).", "VASP, rev-vdW-DF2 single point with band energies (6 atoms, 9×9×9 k-mesh, bands at 68 k-points): 2.0 min on 16 vCPUs (AMD EPYC).", "Together these used 9.4 vCPU-hours."]}}